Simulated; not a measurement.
{"formula": "Ba2VBr6", "space_group": "P2_1/c", "property": "refractive index and optical absorption", "method": {"name": "r²SCAN+U+rVV10 by independent particles, moved to HSE06's gap, without excitons, local fields, phonons or spin–orbit coupling", "program": "dft", "known_error": "We have no test on magnets, and in our tests on 54 other crystals with direct gaps over 1.2 eV, it missed the refractive index measured below the gap by 3% on average."}, "notes": ["In a magnet one shift for all transitions is crude, and those within an ion's own shell, which colour many such crystals, are missing.", "The onsets share the error of HSE06's gap. In our tests on 44 magnetic insulators of 3d metals, HSE06 missed the measured gap, mostly an edge of absorption, by 0.7 eV on average, and was usually too wide.", "Coordinates of k are in the reciprocal axes of the conventional cell.", "The remaining notes are on the crystal's structure and ground state.", "In our tests on five chlorides and bromides, the gap in r²SCAN with a U was up to 1.5 eV too narrow.", "r²SCAN+U+rVV10 can choose the wrong magnetic order, or give one to a crystal that really has none."], "caution": "Some of these results are doubtful; see the notes after them.", "structure": {"cell": {"a": 6.893, "b": 8.158, "c": 12.112, "beta": 123.51}, "sites": [["Ba", "4e", 0.287, 0.1028, 0.7434], ["V", "2a", 0, 0, 0], ["Br", "4e", 0.1664, 0.0161, 0.2545], ["Br", "4e", 0.2095, 0.7078, 0.0458], ["Br", "4e", 0.3656, 0.1691, 0.0443]], "relaxed_in": "r²SCAN+U+rVV10 (U = 1 eV on V)", "starting_structure": "a calculated one from the Alexandria database"}, "values": {"refractive_index_at_long_wavelengths": 1.87, "electronic_permittivity": 3.5, "refractive_index_at_589_nm": 1.91, "refractive_index_at_589_nm_by_polarisation": {"at 23° from a": 1.89, "along b": 1.91, "at 56° from c": 1.91}, "birefringence_at_long_wavelengths": 0.018, "birefringence_at_589_nm": 0.019, "abbe_number": 35, "onset_of_direct_absorption_at_1_per_μm_eV": 5.12, "onset_above_band_gap_eV": 0.85, "onset_of_direct_absorption_at_10_per_μm_eV": 5.94, "direct_absorption_at_589_nm_per_μm": 0, "efficiency_of_an_ideal_solar_cell_0.5_μm_thick_by_direct_absorption_percent": 0.0}, "ground_state": {"method": "r²SCAN+U+rVV10", "program": "dft", "energy_above_hull_meV_per_atom": 6, "magnetic_order": "antiferromagnetic", "kind_of_order_is_decided_in_this_method": false}, "notes_on_the_results": {"notes": ["Every transition is moved up by 1.01 eV, which makes the least direct gap 4.27 eV, as in HSE06. That is also its band gap.", "The transition across r²SCAN+U+rVV10's least direct gap, at the zone-boundary point k = (0.5, 0.5, 0), is forbidden or nearly so: its Kane energy 2|p|²/m is under 0.01 eV. The first transition at that point whose mean Kane energy is 1 eV or more lies 2.91 eV higher.", "Direct absorption that is under 1 per μm, but can still matter in a thick piece, begins at the least direct gap of 4.27 eV.", "Some polarisation reaches 1 per μm at 4.34 eV, but from 4.49 to 4.99 eV none does, and only at 5.14 eV do they all. The first polarisation lies along b and the last along b, 0° apart. In between, the strongest absorption falls back to 0.00 per μm, at 4.68 eV.", "Up to 11 eV, the mean ε₂, smoothed by 0.1 eV, has a peak of 6.9 at 7.9 eV.", "A weaker band lies below the main absorption, and the onset at 1 per μm may be either's.", "The remaining notes are on the crystal's structure and ground state.", "The magnetic order is undecided, since the lowest states are too close to rank with confidence.", "The gap depends on the order: in r²SCAN+U+rVV10 and on the same k-points, another state, with a net moment of 3.0 μB per formula unit, has a gap that is 0.13 eV narrower."]}, "run_times": {"this_property": ["HSE06 single point with band energies (18 atoms, 12 k-points, bands at 7 k-points, spin-polarised): 79 s on 16 vCPUs (Intel Xeon).", "r²SCAN+U+rVV10 single point with independent-particle optics (18 atoms, 72 k-points, 36-point k-mesh for the optics, 204 bands, k·p interpolation between the k-points, spin-polarised): 2.6 min on 16 vCPUs (Intel Xeon).", "r²SCAN+U+rVV10 single point with independent-particle optics (18 atoms, 72 k-points, 1 k-point for the optics, 71 empty bands, spin-polarised): 1.8 min on 16 vCPUs (Intel Xeon).", "Together these used 91 vCPU-minutes."]}}